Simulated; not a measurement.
{"title": "an adsorbed RuCl taking Cl from the terrace, and leaving as RuCl₂, on RuAl(110) with 1 Cl on the cell's terrace", "sort": "a metal adatom's uptake of a ligand, and its desorption", "process": "chemical etching, by neutral molecules or atoms in a vacuum, with no ions, light or solvent", "equation": "*RuCl + *Cl → RuCl₂(g)", "notation": "A star marks an atom or group that is bound to the metal, and (g) one molecule in the gas. The adatom is written with every ligand that touches it, whether or not that also touches the terrace.", "surface": "RuAl(110), with one Ru adatom as *RuCl, and 1 further Cl on the terrace in each cell (1.0 per nm²). A learned potential relaxed 240 arrangements, and DFT 3 of the lowest that have just those ligands on the adatom, a further Cl near it and a whole terrace. The lowest that kept those ligands and the terrace in DFT is used, and another form may be lower.", "series": [{"series": "A metal's adatom takes a ligand from the terrace and desorbs (the element that it takes: Cl; the atoms of that element that it already has: 1; its other ligands, which are O atoms: 0; the atoms of that element on the cell's terrace: 1)", "what_changes": "the metal and its face", "here": "Ru on RuAl(110)"}, {"series": "A metal's adatom takes a ligand from the terrace and desorbs (the metal and its face: Ru on RuAl(110); the atoms of that element that it already has: 1; its other ligands, which are O atoms: 0; the atoms of that element on the cell's terrace: 1)", "what_changes": "the element that it takes", "here": "Cl"}, {"series": "A metal's adatom takes a ligand from the terrace and desorbs (the metal and its face: Ru on RuAl(110); the element that it takes: Cl; its other ligands, which are O atoms: 0; the atoms of that element on the cell's terrace: 1)", "what_changes": "the atoms of that element that it already has", "here": 1}, {"series": "A metal's adatom takes a ligand from the terrace and desorbs (the metal and its face: Ru on RuAl(110); the element that it takes: Cl; the atoms of that element that it already has: 1; its other ligands, which are O atoms: 0)", "what_changes": "the atoms of that element on the cell's terrace", "here": 1}], "method": {"slab": "The slab was cut from the bulk crystal, with 4 atomic layers. The lowest 2 are held at the bulk's places. For this record DFT relaxed all but the 32 held atoms of the slab's 67 (Al₃₂Ru₃₃Cl₂), in a periodic cell of 11.91 by 10.31 Å at 125° (1.00 nm²) that is 22.5 Å high.", "dft": "Plane-wave PAW DFT, with a cutoff of 510 eV (around which the plane waves fade out), a 3×3 mesh of k-points centred on Γ, Gaussian smearing of 0.2 eV and a dipole correction. Each gas is one molecule in a box, at the same cutoff. Structures were converged on r²SCAN+rVV10's own forces, to 0.03 eV/Å unless a doubt says otherwise, by our optimiser, in which a learned potential only chooses the next point. Each energy is then a single point with a search for lower electronic states, magnetic ones included. The values in rev-vdW-DF2 and RPBE are such single points on r²SCAN+rVV10's structures, and not those methods' own minima or saddles. RPBE has no dispersion term, so can put a state that dispersion binds, as it does a large adsorbed molecule, far too high.", "search": "Paths were searched with the potential PET-MAD (PET-MAD-S 1.6, learned from r²SCAN without spin), with D3(BJ) added. From 2 choices of reacting atoms it relaxed 101 poses with the bonds half made, tried to climb from 15 of them to saddles, and drove the bonds from 10 other starts, and found 15 paths, repeats included. The choices were of these sorts: with Cl pulled along the terrace; with Cl pulled off the terrace. 8 of the lowest paths were then tried in DFT. The record gives the lowest, preferring those without side reactions. Each saddle has a negative curvature in DFT, and was followed down on both sides. A lower path, or another reaction altogether, may exist. Beside those counts, a second search from 34 new starts, with another learned potential, offered DFT two further paths. A further search with the first potential set a terrace's Cl down all around the group, and pulled it in from 3 places where it came to rest. That gave no path, or none that looked clearly better, for DFT to follow. The path leaves out a move of over 1 Å on the terrace. So a learned potential tried 257 hops, turns and uptakes, in search of a whole route, with any minima that the terrace's symmetry or an exchange of like atoms relates taken as one. DFT sized 1 route, by a few steps of relaxation at new minima, and across the proposed modes of new saddles.", "zero_point_terms": "They are harmonic, from the vibrations of 10 atoms at and around the reacting bonds, with all the others held.", "warnings": "The optimiser's points go through the program's interface for dynamics, which can warn of a trajectory's energy whenever the search jumps to an unrelated structure. A real change of electronic state at a given structure shows against its single point, and is then listed as a doubt."}, "known_errors": ["This sort of step hasn't been checked against measurements. In a related check of 14 measured bonds of H, O, Cl and I atoms to metals, r²SCAN+rVV10 overbound by a mean 12% (28% in the four with a halogen), where RPBE erred by 5%.", "In 25 such steps whose site and path were searched again, from other seeds and harder, the barrier moved by a mean 0.09 eV (16%). It fell by 0.1 to 0.2 eV in four, and rose by 0.1 to 0.5 eV in six. ", "Energies are electronic ones, extrapolated to no smearing, with no zero-point, thermal or entropy terms and no spin–orbit coupling. They hold for this slab and coverage, and the slab's size wasn't varied for this case.", "The adatom stands for one that a step edge, an ion or earlier etching has supplied, and the cost of making it isn't included. Real metals often etch through a thicker reacted layer, or as dimers and trimers, which weren't calculated."], "doubts": ["The leaving molecule has an open shell, for which semilocal DFT without spin–orbit coupling is less sure. That bears only on the energies to the gas.", "Some of these results are doubtful; see the notes after them."], "reacting_bonds": {"mechanism_searched": "The adatom binds one more Cl, which may also stay bound to the terrace. The path ends at the adsorbed RuCl₂, if that has a minimum, and the desorption is then given only as an energy.", "bonds_to_form": ["Ru65–Cl67"], "bonds_free_to_break_or_stay": ["Ru50–Cl67", "Ru52–Cl67"]}, "outcome": "One saddle was found on the path. The step's largest rise is from the surface before the step to the products apart. The barrier counts from before a move of 2.0 Å to the path's start, whose own saddle wasn't located. At the path's end the new ligand is on 1 terrace atom.", "values": [{"quantity": "barrier", "definition": "The energy of the saddle less that of the surface before the step. The path itself starts 0.48 eV above the latter, and no saddle between those two was converged.", "eV": {"r²SCAN+rVV10": 0.78, "rev-vdW-DF2": 0.8, "RPBE": 0.87}, "agreement": "The slab's 2 methods with dispersion span 0.02 eV, or 3% of r²SCAN+rVV10's value.", "zero_point_term_to_add_eV": {"r²SCAN+rVV10": 0.0}}, {"quantity": "reverse barrier", "definition": "The energy of the saddle less that of the path's end.", "eV": {"r²SCAN+rVV10": 0.45, "rev-vdW-DF2": 0.51, "RPBE": 0.49}, "agreement": "The slab's 2 methods with dispersion span 0.06 eV, or 13% of r²SCAN+rVV10's value.", "zero_point_term_to_add_eV": {"r²SCAN+rVV10": -0.01}}, {"quantity": "largest rise", "definition": "Each method's own largest rise from one state to a later one, between the reactants and the products, among the states that it calculated. In r²SCAN+rVV10 it's from the surface before the step to the products apart.", "eV": {"r²SCAN+rVV10": 4.82, "rev-vdW-DF2": 5.15, "RPBE": 3.68}, "agreement": "The slab's 2 methods with dispersion span 0.33 eV, or 7% of r²SCAN+rVV10's value.", "zero_point_term_to_add_eV": {"r²SCAN+rVV10": -0.04}}, {"quantity": "reaction energy", "definition": "The energy of the products apart less that of the surface before the step. It's negative where the step releases energy. The surface after was relaxed from this path's end, and may not be in its lowest form.", "eV": {"r²SCAN+rVV10": 4.82, "rev-vdW-DF2": 5.15, "RPBE": 3.68}, "agreement": "The slab's 2 methods with dispersion agree on the sign, and span 0.33 eV, or 7% of r²SCAN+rVV10's value. RPBE, without dispersion, has the same sign as r²SCAN+rVV10.", "zero_point_term_to_add_eV": {"r²SCAN+rVV10": -0.04}}, {"quantity": "reaction energy before anything leaves", "definition": "The energy of the path's end less that of the surface before the step. The path's end may not be the adsorbed product's lowest form.", "eV": {"r²SCAN+rVV10": 0.32, "rev-vdW-DF2": 0.3, "RPBE": 0.39}, "agreement": "The slab's 2 methods with dispersion agree on the sign, and span 0.02 eV, or 6% of r²SCAN+rVV10's value. RPBE, without dispersion, has the same sign as r²SCAN+rVV10.", "zero_point_term_to_add_eV": {"r²SCAN+rVV10": 0.01}}, {"quantity": "desorption energy of what leaves", "definition": "The energy of the products apart less that of the path's end. It includes the surface's relaxation afterwards, and no barrier to it was searched for. The path's end may not be the adsorbed product's lowest form.", "eV": {"r²SCAN+rVV10": 4.5, "rev-vdW-DF2": 4.85, "RPBE": 3.29}, "agreement": "The slab's 2 methods with dispersion agree on the sign, and span 0.35 eV, or 8% of r²SCAN+rVV10's value. RPBE, without dispersion, has the same sign as r²SCAN+rVV10.", "zero_point_term_to_add_eV": {"r²SCAN+rVV10": -0.05}}], "rate_constants": {"about": "log₁₀ of rates in s⁻¹ over one saddle at one site, by harmonic transition-state theory. Each takes its method's energies, and r²SCAN+rVV10's quantum vibrations of the atoms that the zero-point terms cover, with those under 50 cm⁻¹ raised to that. The spread is that of the methods with dispersion. It isn't the whole error, since tunnelling, other paths, anharmonic motion and the other atoms' entropy are left out. None is given where a barrier is too low for the theory, or from a molecule that the method binds by under 3kT. They haven't been checked against measurements, and aren't rates of growth or etching.", "tables": [{"of": "From the surface before the step over the saddle. The products lie above this saddle, so the whole step can be far slower.", "rates": [{"celsius": 25, "log10_per_second": {"r²SCAN+rVV10": -0.8, "rev-vdW-DF2": -1.3, "RPBE": -2.5}, "spread_in_decades": 0.5}, {"celsius": 250, "log10_per_second": {"r²SCAN+rVV10": 4.8, "rev-vdW-DF2": 4.6, "RPBE": 3.9}, "spread_in_decades": 0.2}, {"celsius": 600, "log10_per_second": {"r²SCAN+rVV10": 7.8, "rev-vdW-DF2": 7.7, "RPBE": 7.3}, "spread_in_decades": 0.1}]}, {"of": "Backwards from the path's end over the saddle.", "rates": [{"celsius": 25, "log10_per_second": {"r²SCAN+rVV10": 5.0, "rev-vdW-DF2": 4.1, "RPBE": 4.5}, "spread_in_decades": 0.9}, {"celsius": 250, "log10_per_second": {"r²SCAN+rVV10": 8.3, "rev-vdW-DF2": 7.8, "RPBE": 8.0}, "spread_in_decades": 0.5}, {"celsius": 600, "log10_per_second": {"r²SCAN+rVV10": 10.1, "rev-vdW-DF2": 9.8, "RPBE": 9.9}, "spread_in_decades": 0.3}]}]}, "notes": ["A separate search found no form of the adsorbed product that lies more than 0.05 eV below the path's end in r²SCAN+rVV10.", "In rev-vdW-DF2 the atoms' moments differ much from r²SCAN+rVV10's in the surface before the step, the saddle, the path's end and the surface after the step.", "In RPBE the atoms' moments differ much from r²SCAN+rVV10's in the surface before the step, the saddle, the path's end and the surface after the step."], "states": {"about": "All of these are r²SCAN+rVV10's, unless a key names another method. An atom's number is its place in the cell, and a bonded neighbour is any atom within about 1.3 times the sum of the covalent radii, which at a saddle can be a mere contact. Energies count from the surface before the step, with any arriving gas far away. An imaginary wavenumber is from DFT's curvature along a direction that the optimiser's model gave, so its size is a lower limit. Atoms' moments are Hirshfeld's. Where a molecule has no bound empty level, its LUMO is a state of its box. A d band's centre is taken from 10 eV below the Fermi level to 5 eV above. The dipole is the whole cell's, and is positive where its positive end is on top.", "in_order": [{"state": "the surface before the step", "is": "a minimum", "energy_eV": 0.0, "lengths_Å": {"Ru65–Cl67": 4.49, "Ru50–Cl67": 2.46, "Ru52–Cl67": 2.49}, "bonded_neighbours_Å": {"Ru50": "Cl67 2.46, Al61 2.54, Al63 2.55, Al64 2.56, Al42 2.61, Al48 2.63, Al58 2.69, Ru56 2.92, Ru34 2.98, Ru52 3.01, Ru35 3.03", "Ru52": "Cl67 2.49, Al57 2.53, Al63 2.60, Al58 2.61, Al42 2.62, Al60 2.62, Al44 2.64, Ru54 2.89, Ru36 3.00, Ru50 3.01, Ru37 3.03", "Ru65": "Cl66 2.22, Ru51 2.32, Ru49 2.34, Al64 2.61, Al57 2.72", "Cl67": "Al58 2.39, Ru50 2.46, Ru52 2.49"}, "bader_charges_e": {"Ru50": -1.58, "Ru52": -1.56, "Ru65": -0.31, "Cl67": -0.64}, "moments_muB": {"cell": 0.28, "Ru50": -0.2, "Ru52": -0.26, "Ru65": 0.74, "Cl67": -0.03}, "work_function_eV": 5.45, "d_band_centres_from_the_fermi_level_eV": {"Ru50": -1.33, "Ru52": -1.32, "Ru65": -1.72}, "cell's_moment_by_method_muB": {"r²SCAN+rVV10": 0.3, "rev-vdW-DF2": 0.0, "RPBE": 0.0}, "dipole_e_Å": -0.34}, {"state": "the path's start", "is": "a minimum", "energy_eV": 0.48, "lengths_Å": {"Ru65–Cl67": 4.67, "Ru50–Cl67": 2.49, "Ru52–Cl67": 2.47}, "other_bonds_since_the_reactants": "Ru49–Cl66 and Al63–Cl67 formed, and Al57–Ru65 and Al58–Cl67 parted"}, {"state": "the saddle", "is": "a saddle", "energy_eV": 0.78, "lengths_Å": {"Ru65–Cl67": 3.12, "Ru50–Cl67": 2.47, "Ru52–Cl67": 2.62}, "angles_deg": {"Ru50–Cl67–Ru65": 75, "Ru52–Cl67–Ru65": 126}, "imaginary_wavenumber_per_cm": 86, "bonded_neighbours_Å": {"Ru50": "Cl67 2.47, Al64 2.54, Al61 2.58, Al58 2.63, Al63 2.63, Al42 2.64, Al48 2.70, Ru52 2.99, Ru56 3.00, Ru35 3.07, Ru34 3.08", "Ru52": "Al57 2.56, Al58 2.60, Al63 2.60, Al42 2.60, Al60 2.62, Al44 2.63, Cl67 2.62, Ru54 2.92, Ru50 2.99, Ru36 3.01, Ru37 3.04", "Ru65": "Cl66 2.30, Al64 2.32, Al58 3.10, Ru51 2.32, Ru49 2.86", "Cl67": "Ru50 2.47, Ru52 2.62, Al58 2.47"}, "bader_charges_e": {"Ru50": -1.46, "Ru52": -1.6, "Ru65": -0.19, "Cl67": -0.66}, "moments_muB": {"cell": 0.09, "Ru50": -0.07, "Ru52": -0.28, "Ru65": 0.94, "Cl67": -0.01}, "work_function_eV": 4.83, "dipole_e_Å": 0.01, "other_bonds_since_the_reactants": "Ru49–Cl66 and Al58–Ru65 formed, and Ru49–Ru65 and Al57–Ru65 parted"}, {"state": "the path's end", "is": "a minimum", "energy_eV": 0.32, "lengths_Å": {"Ru65–Cl67": 2.34, "Ru50–Cl67": 2.56, "Ru52–Cl67": 3.86}, "bonded_neighbours_Å": {"Ru50": "Al63 2.54, Al61 2.58, Al64 2.59, Al58 2.60, Al42 2.61, Al48 2.64, Cl67 2.56, Ru34 3.02, Ru52 3.03, Ru35 3.03, Ru56 3.04", "Ru52": "Al44 2.55, Al58 2.56, Al57 2.57, Al42 2.59, Al60 2.59, Al63 2.59, Ru54 2.87, Ru37 2.96, Ru36 2.97, Ru50 3.03", "Ru65": "Cl66 2.30, Cl67 2.34, Ru51 2.30, Ru49 2.82, Al64 2.40", "Cl67": "Ru65 2.34, Ru50 2.56"}, "bader_charges_e": {"Ru50": -1.58, "Ru52": -1.82, "Ru65": -0.01, "Cl67": -0.56}, "moments_muB": {"cell": -0.15, "Ru50": -0.17, "Ru52": -0.31, "Ru65": 0.79, "Cl67": 0.03}, "work_function_eV": 4.86, "dipole_e_Å": -0.01, "other_bonds_since_the_reactants": "Ru49–Cl66 formed, and Ru49–Ru65 and Al57–Ru65 parted"}, {"state": "the surface after the step", "is": "a minimum", "bonded_neighbours_Å": {"Ru50": "Al42 2.58, Al48 2.58, Al64 2.58, Al63 2.58, Al58 2.58, Al61 2.58, Ru34 2.97, Ru35 2.98, Ru56 2.98, Ru52 2.98", "Ru52": "Al44 2.58, Al42 2.58, Al57 2.58, Al58 2.58, Al63 2.58, Al60 2.58, Ru36 2.97, Ru54 2.97, Ru37 2.97, Ru50 2.98"}, "bader_charges_e": {"Ru50": -1.83, "Ru52": -1.83}, "moments_muB": {"cell": 0.02, "Ru50": -0.3, "Ru52": -0.3}, "work_function_eV": 4.83, "cell's_moment_by_method_muB": {"r²SCAN+rVV10": 0.0, "rev-vdW-DF2": 0.0, "RPBE": 0.0}, "dipole_e_Å": 0.0}, {"state": "the leaving gas", "is": "a molecule of RuCl₂", "lengths_Å": {"Ru65–Cl67": 2.23}, "bonded_neighbours_Å": {"Ru65": "Cl66 2.23, Cl67 2.23", "Cl67": "Ru65 2.23"}, "bader_charges_e": {"Ru65": 1.02, "Cl67": -0.51}, "moments_muB": {"molecule": 4.0, "Ru65": 3.38, "Cl66": 0.31, "Cl67": 0.31}, "homo_lumo_gap_eV": {"r²SCAN+rVV10": 1.46}}]}, "structures": {"about": "Positions in Å of the reacting groups and the atoms that hold them, with the vacuum along +z. The minima and saddles are r²SCAN+rVV10's. The slab is periodic in its plane, so two bonded atoms may be printed a cell apart.", "the path's start": "Ru49 3.04 4.16 12.48; Ru50 5.95 0.03 12.42; Ru51 6.04 4.25 12.34; Ru52 8.96 0.03 12.37; Al58 7.43 2.11 12.28; Al63 7.45 -2.19 12.26; Al64 4.40 1.95 12.14; Ru65 5.02 3.17 14.04; Cl66 3.33 4.52 14.88; Cl67 7.50 -0.79 14.19", "the saddle": "Ru49 3.05 4.16 12.50; Ru50 5.96 0.01 12.43; Ru51 6.03 4.20 12.35; Ru52 8.95 -0.01 12.37; Al58 7.49 2.14 12.23; Al63 7.46 -2.15 12.26; Al64 4.36 1.95 12.09; Ru65 5.11 2.93 14.06; Cl66 3.49 4.31 14.92; Cl67 7.37 0.79 14.30", "the path's end": "Ru49 3.00 4.19 12.46; Ru50 5.97 -0.02 12.38; Ru51 6.01 4.19 12.39; Ru52 9.00 0.01 12.28; Al58 7.50 2.08 12.26; Al63 7.46 -2.08 12.26; Al64 4.36 1.99 12.16; Ru65 4.99 3.16 14.17; Cl66 3.34 4.61 14.84; Cl67 6.17 1.19 14.63"}, "notes_on_the_results": {"doubts": ["In r²SCAN+rVV10 this slab is slightly lower with weak magnetic moments, which may be an artefact of the functional.", "Another proposed path, which might be lower, came to nothing in DFT. The path has a hump, at which no saddle was found.", "The program warned of the electronic state or energy of the path's start (changed order).", "The program warned of the electronic state or energy of the surface after the step (changed order)."]}, "run_times": ["search for an adatom's site with the learned potential PET-MAD and D3(BJ), 2 runs (67 atoms): 568 to 629 s each on 16 vCPUs (AMD EPYC).", "r²SCAN+rVV10 relaxation, with the learned potential PET-MAD choosing the steps, 11 runs (64 to 67 atoms): 186 to 928 s each on 16 vCPUs (AMD EPYC, Intel Xeon, Intel Xeon 6975P-C).", "r²SCAN+rVV10 single point, with a search for lower electronic states, 14 runs (64 to 67 atoms): 452 to 2,408 s each on 16 vCPUs (AMD EPYC, Intel Xeon, Intel Xeon 6975P-C).", "r²SCAN+rVV10 relaxations of a molecule in the DFT code, from several shapes and spins (3 atoms): 1,335 s on 8 vCPUs (AMD EPYC).", "search for the step's paths with the learned potential PET-MAD and D3(BJ) (67 atoms): 686 s on 16 vCPUs (Intel Xeon).", "starts for a second search with the learned potential PET-MAD and D3(BJ) (67 atoms): 301 s on 8 vCPUs (AMD EPYC).", "searches for saddles and their ends with a learned potential, and not DFT, 6 runs (67 atoms): 49 to 84 s each on one shared H100.", "single points on a second search's paths with the learned potential PET-MAD and D3(BJ) (67 atoms): 34 s on 4 vCPUs (AMD EPYC).", "r²SCAN+rVV10 search for saddles and their ends in the DFT code, with the learned potential PET-MAD choosing the steps (67 atoms): 35,296 s on 16 vCPUs (Intel Xeon).", "r²SCAN+rVV10 relaxation of a molecule in the DFT code, with the learned potential PET-MAD choosing the steps, 2 runs (3 atoms): 97 to 232 s each on 8 vCPUs (AMD EPYC, Intel Xeon).", "r²SCAN+rVV10 single point of a molecule in the DFT code, with a search for lower electronic states, 2 runs (3 atoms): 40 to 119 s each on 8 vCPUs (AMD EPYC, Intel Xeon).", "rev-vdW-DF2 single point of a molecule in the DFT code, with a search for lower electronic states (3 atoms): 23 s on 8 vCPUs (AMD EPYC).", "RPBE single point of a molecule in the DFT code, with a search for lower electronic states (3 atoms): 13 s on 8 vCPUs (AMD EPYC).", "rev-vdW-DF2 single point, with a search for lower electronic states, 2 runs (67 atoms): 139 to 243 s each on 16 vCPUs (AMD EPYC, Intel Xeon 6975P-C).", "RPBE single point, with a search for lower electronic states, 2 runs (67 atoms): 172 to 192 s each on 16 vCPUs (Intel Xeon, Intel Xeon 6975P-C).", "rev-vdW-DF2 single points on 3 structures in the DFT code, with a search for lower electronic states (67 atoms): 670 s on 16 vCPUs (Intel Xeon).", "RPBE single points on 3 structures in the DFT code, with a search for lower electronic states (67 atoms): 592 s on 16 vCPUs (AMD EPYC).", "r²SCAN+rVV10 force constants by finite differences in the DFT code, 4 runs (64 to 67 atoms): 1,548 to 5,140 s each on 16 vCPUs (AMD EPYC, Intel Xeon, Intel Xeon 6975P-C).", "r²SCAN+rVV10 force constants by finite differences in the DFT code (3 atoms): 111 s on 8 vCPUs (AMD EPYC).", "search for paths from an adatom's other sides with the learned potential PET-MAD and D3(BJ) (67 atoms): 271 s on 16 vCPUs (Intel Xeon).", "relaxations with a learned potential, and not DFT (67 atoms): 1 s on one shared H100.", "r²SCAN+rVV10 rough relaxation of a proposed saddle across its mode in the DFT code, with the learned potential PET-MAD choosing the steps, 2 runs (67 atoms): 294 to 531 s each on 16 vCPUs (AMD EPYC, Intel Xeon).", "r²SCAN+rVV10 rough relaxation of a proposed minimum in the DFT code, with the learned potential PET-MAD choosing the steps (67 atoms): 762 s on 16 vCPUs (AMD EPYC 9755)."]}